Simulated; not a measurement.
{"material": "AgSbO₃/KTa₀.₅Sb₀.₅O₃ on AgSbO₃(001)", "family": "junctions of perovskite oxides", "design": {"substrate": "AgSbO3", "face": "001", "first": "AgSbO3", "second": "KTa0.5Sb0.5O3"}, "junction": "AgSbO₃/KTa₀.₅Sb₀.₅O₃ on AgSbO₃(001)", "structure": "perovskite", "substrate": "AgSbO₃", "face": "(001)", "method": {"program": "dft", "version": "0.2.0 for most permittivities and relaxations of superlattices", "settings": "PAW at 520 eV. Each layer is relaxed in r²SCAN as a strained bulk crystal. Its band edges are those of a dielectric-dependent hybrid, which is PBE0 with its share of exact exchange set once to the inverse of the layer's electronic permittivity in r²SCAN. r²SCAN adds the shifts from a finer k-mesh and from spin–orbit coupling. The potentials at the atoms of an r²SCAN superlattice line up the two layers, whose middles are held while the interfaces relax, and the barriers are the mean of its two interfaces'."}, "check_against_measurements": {"summary": "The barrier for holes was compared with five measured junctions (Schafranek et al., 2011; Treske et al., 2015; Baniecki et al., 2017; Kim et al., 2019; Hoffmann et al., 2026), which are too few for a verdict. Two of the five are photoemission values that their authors think 0.3 and 0.4 eV too small, and two more junctions were left out since laboratories disagree. Its mean error was 0.58 eV in a value, more than the measured values' mean size of 0.34 eV, and 0.43 eV in a change between two junctions, which beats predicting no change (0.73 eV) only through one of the five. Two barriers calculated as 1.1 eV were measured as 0.16 and 0.30 eV, and one calculated as −0.54 eV as 0.15 eV. HSE06, which hadn't been chosen beforehand, did better on the same five, with 0.37 eV in a value and 0.16 eV in a change. The barrier for electrons did worse than predicting no change, with a mean error of 1.2 eV on six junctions, whose values were derived from valence offsets and gaps, or from tunnelling fits that their authors call underestimates (Kim et al., 2017 and 2019; Cho et al., 2021). Alloys and the gaps are unchecked.", "properties": {"barrier for holes": {"bar": "missed, with too few cases, an error in a change of 0.43 eV, against a bar of 0.35 and 0.73 for predicting no change, and an error in a value of 0.58 eV, against a bar of 0.17", "least_change_taken_as_resolved": "0.75 eV"}}, "failed": {"barrier for electrons": "an error in a change of 0.83 eV, against a bar of 0.13 and 0.27 for predicting no change"}}, "warnings": "An alloy is one small ordered cell, the interfaces are undoped, and the atoms don't vibrate. Whether a layer could be grown, or would relax its strain, separate or take another structure, is untested. Each bulk layer keeps a centre of inversion, so a ferroelectric is calculated unpolarised. The superlattice's free planes can polarise. In five junctions with a titanate, barring their moves in the plane changed the r²SCAN line-up by up to 0.05 eV. Relaxed in the DFT code's r²SCAN, eleven alloys' lattice constants lay from 0.1% below to 0.8% above the interpolated ones, so an alloy's strains can be out by that much. Two B cations in equal amounts are in rock-salt order, whose gap may be far from a random alloy's. The layers share an AO plane at one interface and a BO₂ plane at the other, and the barriers are the mean of the two. Those planes leave no charge even where the cations' valences differ, so any electron gas is left out.", "definitions": "The barrier for electrons is the second layer's conduction edge less the first's, and that for holes is the first's valence edge less the second's. Of the four methods, the last is the result, and the only one that the check against measurements speaks of. The substrate only sets the lattice in the plane. Strain is positive under tension, against a lattice that in an alloy is interpolated linearly between calculated ones.", "barriers_from_the_first_layer_into_the_second_eV": {"r²SCAN": {"electrons": 2.691, "holes": 0.845}, "HSE06": {"electrons": 3.071, "holes": 0.699}, "dielectric-dependent hybrid": {"electrons": 3.229, "holes": 1.224}, "that hybrid with spin–orbit coupling": {"electrons": 3.209, "holes": 1.285}}, "calculated_alignment": "straddling (type I)", "layers": [{"material": "AgSbO₃", "is_an_ordered_model_of_an_alloy": false, "strains_along_the_cell_vectors_in_the_plane_percent": [0.0, 0.0], "principal_strains_in_the_plane_percent": [-0.0, -0.0], "strain_along_the_growth_percent": 0.02, "mean_bonds_A": {"Sb–O": 1.999}, "mean_B_O_B_angles_degrees": {"in the plane": 155.1, "across the plane": 155.3}, "electronic_permittivity_r2scan": 6.02, "share_of_exact_exchange": 0.166, "orbitals_of_the_edges_r2scan": {"valence": {"O 2s": 0.007, "O 2p": 0.34, "Sb 5p": 0.006, "Ag 4d": 0.645}, "conduction": {"O 2s": 0.175, "O 2p": 0.364, "Sb 5s": 0.211, "Ag 5s": 0.16, "Ag 4d": 0.089}}, "gap_eV": {"r²SCAN": 0.19, "HSE06": 1.049, "dielectric-dependent hybrid": 1.058, "that hybrid with spin–orbit coupling": 1.001}, "structure_before_relaxing_A": {"symbols": ["O", "O", "O", "O", "O", "O", "O", "O", "O", "O", "O", "O", "Sb", "Sb", "Sb", "Sb", "Ag", "Ag", "Ag", "Ag"], "cell": [[5.521, 0.0, 0.0], [0.0, 5.521, 0.0], [0.0, 0.0, 7.808]], "positions": [[1.242225, 1.518275, -0.195197], [4.002725, 1.242225, 0.195197], [1.518275, 4.278775, -0.195197], [4.278775, 4.002725, 0.195197], [0.276054, 0.0, 1.952], [2.484446, 2.7605, 1.952], [1.518275, 1.242225, 4.099197], [4.278775, 1.518275, 3.708803], [1.242225, 4.002725, 4.099197], [4.002725, 4.278775, 3.708803], [-0.276054, 0.0, 5.856], [3.036554, 2.7605, 5.856], [0.0, 0.0, 0.0], [2.7605, 2.7605, 0.0], [0.0, 0.0, 3.904], [2.7605, 2.7605, 3.904], [2.7605, 0.0, 1.952], [0.0, 2.7605, 1.952], [2.7605, 0.0, 5.856], [0.0, 2.7605, 5.856]]}, "structure_after_relaxing_A": {"symbols": ["O", "O", "O", "O", "O", "O", "O", "O", "O", "O", "O", "O", "Sb", "Sb", "Sb", "Sb", "Ag", "Ag", "Ag", "Ag"], "cell": [[5.521, 0.0, 0.0], [0.0, 5.521, 0.0], [0.0, 0.035049, 7.809825]], "positions": [[1.162077, 1.632699, 7.508293], [3.922577, 1.162849, 0.301533], [1.598423, 4.393199, 7.508293], [4.358923, 3.923349, 0.301533], [0.427172, 0.008762, 1.952456], [2.333328, 2.769262, 1.952456], [1.598423, 1.180374, 4.206445], [4.358923, 1.615175, 3.60338], [1.162077, 3.940874, 4.206445], [3.922577, 4.375675, 3.60338], [5.093828, 0.026286, 5.857369], [3.187672, 2.786786, 5.857369], [0.0, -0.0, -0.0], [2.7605, 2.7605, -0.0], [0.0, 0.017524, 3.904913], [2.7605, 2.778024, 3.904913], [2.757828, 0.008762, 1.952456], [0.002672, 2.769262, 1.952456], [2.763172, 0.026286, 5.857369], [-0.002672, 2.786786, 5.857369]]}}, {"material": "KTa₀.₅Sb₀.₅O₃", "is_an_ordered_model_of_an_alloy": true, "strains_along_the_cell_vectors_in_the_plane_percent": [-1.85, -1.85], "principal_strains_in_the_plane_percent": [-1.85, -1.85], "strain_along_the_growth_percent": 0.61, "mean_bonds_A": {"Ta–O": 1.97, "Sb–O": 1.967}, "mean_B_O_B_angles_degrees": {"in the plane": 180.0, "across the plane": 180.0}, "electronic_permittivity_r2scan": 4.12, "share_of_exact_exchange": 0.243, "orbitals_of_the_edges_r2scan": {"valence": {"O 2p": 1.0}, "conduction": {"O 2s": 0.214, "O 2p": 0.132, "Ta 6s": 0.01, "Ta 5d": 0.263, "Sb 5s": 0.378}}, "gap_eV": {"r²SCAN": 3.726, "HSE06": 4.819, "dielectric-dependent hybrid": 5.51, "that hybrid with spin–orbit coupling": 5.495}, "structure_before_relaxing_A": {"symbols": ["O", "O", "O", "O", "O", "O", "O", "O", "O", "O", "O", "O", "Ta", "Sb", "Sb", "Ta", "K", "K", "K", "K"], "cell": [[5.521, 0.0, 0.0], [0.0, 5.521, 0.0], [0.0, 0.0, 8.043563]], "positions": [[1.242225, 1.518275, -0.201113], [4.002725, 1.242225, 0.201113], [1.518275, 4.278775, -0.201113], [4.278775, 4.002725, 0.201113], [0.276017, 0.0, 2.010891], [2.484483, 2.7605, 2.010891], [1.242225, 1.518275, 4.222894], [4.002725, 1.242225, 3.820668], [1.518275, 4.278775, 4.222894], [4.278775, 4.002725, 3.820668], [-0.276017, 0.0, 6.032672], [3.036517, 2.7605, 6.032672], [0.0, 0.0, 0.0], [2.7605, 2.7605, 0.0], [0.0, 0.0, 4.021781], [2.7605, 2.7605, 4.021781], [2.7605, 0.0, 2.010891], [0.0, 2.7605, 2.010891], [2.7605, 0.0, 6.032672], [0.0, 2.7605, 6.032672]]}, "structure_after_relaxing_A": {"symbols": ["O", "O", "O", "O", "O", "O", "O", "O", "O", "O", "O", "O", "Ta", "Sb", "Sb", "Ta", "K", "K", "K", "K"], "cell": [[5.521, 0.0, 0.0], [0.0, 5.521, 0.0], [0.000271, 0.0, 8.002437]], "positions": [[1.382489, 1.382587, 8.002402], [4.138464, 1.382227, 3e-05], [1.382808, 4.138773, 8.002407], [4.138782, 4.138413, 3.5e-05], [7.6e-05, 6.5e-05, 1.99863], [2.76056, 2.760565, 2.002588], [1.378099, 1.378273, 4.001248], [4.142853, 1.377913, 4.001183], [1.378418, 4.143087, 4.001254], [4.143172, 4.142727, 4.001189], [5.521196, -6.5e-05, 6.003807], [2.760711, 2.760435, 5.999849], [0.0, -0.0, -0.0], [2.7605, 2.7605, -0.0], [0.000136, 0.0, 4.001218], [2.760636, 2.7605, 4.001218], [2.76058, 3.9e-05, 2.000633], [5.5e-05, 2.760539, 2.000586], [2.760691, -3.9e-05, 6.001804], [0.000216, 2.760461, 6.001851]]}}], "superlattice": {"thicknesses_A": {"AgSbO₃": 21.5, "KTa₀.₅Sb₀.₅O₃": 26.0}, "atoms_held": [1, 3, 6, 8, 11, 14, 17, 20, 23, 26, 29, 31, 34, 36, 39, 42, 45, 48, 51, 53, 56, 59, 63, 66, 70, 73, 76, 79, 82, 85, 89, 92, 95, 98, 102, 105, 108, 111, 115, 118], "structure_before_relaxing_A": {"symbols": ["O", "O", "O", "O", "O", "O", "O", "O", "O", "O", "O", "O", "O", "O", "O", "O", "O", "O", "O", "O", "O", "O", "O", "O", "O", "O", "O", "O", "O", "O", "O", "O", "O", "Sb", "Sb", "Sb", "Sb", "Sb", "Sb", "Sb", "Sb", "Sb", "Sb", "Sb", "Ag", "Ag", "Ag", "Ag", "Ag", "Ag", "Ag", "Ag", "Ag", "Ag", "Ag", "O", "O", "O", "O", "O", "O", "O", "O", "O", "O", "O", "O", "O", "O", "O", "O", "O", "O", "O", "O", "O", "O", "O", "O", "O", "O", "O", "O", "O", "O", "O", "O", "O", "O", "O", "O", "O", "O", "O", "Ta", "Ta", "Ta", "Sb", "Sb", "Sb", "Sb", "Sb", "Sb", "Sb", "Ta", "Ta", "Ta", "K", "K", "K", "K", "K", "K", "K", "K", "K", "K", "K", "K", "K"], "cell": [[5.521, 0.0, 0.0], [0.0, 5.521, 0.0], [0.000881, 0.096385, 47.484939]], "positions": [[1.162958, 1.694035, 47.183407], [1.162077, 1.632699, 7.508293], [1.162077, 1.667748, 15.318118], [3.922577, 1.197898, 8.111358], [3.922577, 1.232947, 15.921183], [1.599304, 4.454535, 47.183407], [1.598423, 4.393199, 7.508293], [1.598423, 4.428248, 15.318118], [4.358923, 3.958398, 8.111358], [4.358923, 3.993447, 15.921183], [0.427172, 0.008762, 1.952456], [0.427172, 0.043811, 9.762281], [0.427172, 0.07886, 17.572106], [2.333328, 2.769262, 1.952456], [2.333328, 2.804311, 9.762281], [2.333328, 2.83936, 17.572106], [1.598423, 1.180374, 4.206445], [1.598423, 1.215423, 12.01627], [1.598423, 1.250472, 19.826095], [4.358923, 1.615175, 3.60338], [4.358923, 1.650224, 11.413205], [4.358923, 1.685273, 19.22303], [1.162077, 3.940874, 4.206445], [1.162077, 3.975923, 12.01627], [1.162077, 4.010972, 19.826095], [3.922577, 4.375675, 3.60338], [3.922577, 4.410724, 11.413205], [3.922577, 4.445773, 19.22303], [5.093828, 0.026286, 5.857369], [5.093828, 0.061335, 13.667194], [3.187672, 2.786786, 5.857369], [3.187672, 2.821835, 13.667194], [3.187672, 2.856884, 21.477019], [0.0, 0.0, -0.0], [5.521, 0.035049, 7.809825], [5.521, 0.070098, 15.61965], [2.7605, 2.795549, 7.809825], [2.7605, 2.830598, 15.61965], [5.521, 0.017524, 3.904913], [5.521, 0.052573, 11.714738], [5.521, 0.087622, 19.524563], [2.7605, 2.778024, 3.904913], [2.7605, 2.813073, 11.714738], [2.7605, 2.848122, 19.524563], [2.757828, 0.008762, 1.952456], [2.757828, 0.043811, 9.762281], [2.757828, 0.07886, 17.572106], [0.002672, 2.769262, 1.952456], [0.002672, 2.804311, 9.762281], [0.002672, 2.83936, 17.572106], [2.763172, 0.026286, 5.857369], [2.763172, 0.061335, 13.667194], [5.518328, 2.786786, 5.857369], [5.518328, 2.821835, 13.667194], [5.518328, 2.856884, 21.477019], [1.382286, 1.478972, 23.477593], [1.382557, 1.478972, 31.48003], [1.382828, 1.478972, 39.482467], [4.138532, 1.478612, 23.477658], [4.138803, 1.478612, 31.480095], [4.139074, 1.478612, 39.482532], [4.138464, 1.382227, 3e-05], [1.382605, 4.235158, 23.477598], [1.382876, 4.235158, 31.480035], [1.383147, 4.235158, 39.482472], [4.13885, 4.234798, 23.477663], [4.139121, 4.234798, 31.4801], [4.139392, 4.234798, 39.482537], [4.138782, 4.138413, 3.5e-05], [5.521144, 0.09645, 25.476258], [5.521415, 0.09645, 33.478695], [5.521686, 0.09645, 41.481132], [2.760628, 2.85695, 25.480216], [2.760899, 2.85695, 33.482653], [2.76117, 2.85695, 41.48509], [1.378167, 1.474658, 27.478876], [1.378438, 1.474658, 35.481313], [1.378709, 1.474658, 43.48375], [4.142921, 1.474298, 27.478811], [4.143192, 1.474298, 35.481248], [4.143463, 1.474298, 43.483685], [1.378486, 4.239472, 27.478882], [1.378757, 4.239472, 35.481319], [1.379028, 4.239472, 43.483756], [4.14324, 4.239112, 27.478817], [4.143511, 4.239112, 35.481254], [4.143782, 4.239112, 43.483691], [5.520993, 0.09632, 21.478998], [5.521264, 0.09632, 29.481435], [5.521535, 0.09632, 37.483872], [5.521806, 0.09632, 45.486309], [2.760779, 2.85682, 29.477477], [2.76105, 2.85682, 37.479914], [2.761321, 2.85682, 45.482351], [5.521068, 0.096385, 23.477628], [5.521339, 0.096385, 31.480065], [5.52161, 0.096385, 39.482502], [2.760568, 2.856885, 23.477628], [2.760839, 2.856885, 31.480065], [2.76111, 2.856885, 39.482502], [2.7605, 2.7605, 0.0], [5.521204, 0.096385, 27.478846], [5.521475, 0.096385, 35.481283], [5.521746, 0.096385, 43.48372], [2.760704, 2.856885, 27.478846], [2.760975, 2.856885, 35.481283], [2.761246, 2.856885, 43.48372], [2.760648, 0.096424, 25.478261], [2.760919, 0.096424, 33.480698], [2.76119, 0.096424, 41.483135], [5.521123, 2.856924, 25.478214], [5.521394, 2.856924, 33.480651], [5.521665, 2.856924, 41.483088], [2.760488, 0.096346, 21.476995], [2.760759, 0.096346, 29.479432], [2.76103, 0.096346, 37.481869], [2.761301, 0.096346, 45.484306], [5.521284, 2.856846, 29.479479], [5.521555, 2.856846, 37.481916], [5.521826, 2.856846, 45.484353]]}, "structure_after_relaxing_A": {"symbols": ["O", "O", "O", "O", "O", "O", "O", "O", "O", "O", "O", "O", "O", "O", "O", "O", "O", "O", "O", "O", "O", "O", "O", "O", "O", "O", "O", "O", "O", "O", "O", "O", "O", "Sb", "Sb", "Sb", "Sb", "Sb", "Sb", "Sb", "Sb", "Sb", "Sb", "Sb", "Ag", "Ag", "Ag", "Ag", "Ag", "Ag", "Ag", "Ag", "Ag", "Ag", "Ag", "O", "O", "O", "O", "O", "O", "O", "O", "O", "O", "O", "O", "O", "O", "O", "O", "O", "O", "O", "O", "O", "O", "O", "O", "O", "O", "O", "O", "O", "O", "O", "O", "O", "O", "O", "O", "O", "O", "O", "Ta", "Ta", "Ta", "Sb", "Sb", "Sb", "Sb", "Sb", "Sb", "Sb", "Ta", "Ta", "Ta", "K", "K", "K", "K", "K", "K", "K", "K", "K", "K", "K", "K", "K"], "cell": [[5.521, 0.0, 0.0], [0.0, 5.521, 0.0], [0.000881, 0.096385, 47.484939]], "positions": [[1.208915, 1.627938, 47.30331], [1.162077, 1.632699, 7.508293], [1.147399, 1.678601, 15.353645], [3.922577, 1.197898, 8.111358], [3.90676, 1.220255, 15.931113], [1.554742, 4.388797, 47.304422], [1.598423, 4.393199, 7.508293], [1.60307, 4.435825, 15.308456], [4.358923, 3.958398, 8.111358], [4.374937, 3.97371, 15.894145], [0.364786, -0.027442, 1.956467], [0.427172, 0.043811, 9.762281], [0.383926, 0.024357, 17.568051], [2.395398, 2.732811, 1.957042], [2.333328, 2.804311, 9.762281], [2.370622, 2.926225, 17.567389], [1.61528, 1.160525, 4.185283], [1.598423, 1.215423, 12.01627], [1.602738, 1.26113, 19.653882], [4.385619, 1.637336, 3.615322], [4.358923, 1.650224, 11.413205], [4.36598, 1.698822, 19.28809], [1.146261, 3.921491, 4.186047], [1.162077, 3.975923, 12.01627], [1.154355, 4.003798, 19.84279], [3.896575, 4.397351, 3.614661], [3.922577, 4.410724, 11.413205], [3.905893, 4.474942, 19.35096], [5.099099, 0.023603, 5.858942], [5.093828, 0.061335, 13.667194], [3.182645, 2.78404, 5.859267], [3.187672, 2.821835, 13.667194], [3.042636, 2.816854, 21.496076], [0.019837, -0.013809, -0.005243], [5.521, 0.035049, 7.809825], [5.515899, 0.064652, 15.617213], [2.7605, 2.795549, 7.809825], [2.760937, 2.833959, 15.617493], [5.517247, 0.015073, 3.906149], [5.521, 0.052573, 11.714738], [5.53752, 0.090852, 19.521012], [2.764758, 2.77559, 3.906941], [2.7605, 2.813073, 11.714738], [2.751719, 2.850952, 19.522436], [2.758931, 0.015182, 1.923863], [2.757828, 0.043811, 9.762281], [2.75965, 0.074914, 17.585657], [0.001992, 2.775302, 1.923803], [0.002672, 2.804311, 9.762281], [0.003353, 2.832305, 17.584129], [2.761859, 0.022766, 5.85625], [2.763172, 0.061335, 13.667194], [5.519966, 2.783303, 5.856167], [5.518328, 2.821835, 13.667194], [5.512309, 2.811444, 21.530564], [1.387834, 1.483288, 23.440999], [1.382557, 1.478972, 31.48003], [1.382385, 1.480428, 39.474573], [4.130998, 1.461773, 23.592401], [4.138803, 1.478612, 31.480095], [4.138608, 1.480048, 39.486982], [3.941586, 1.157524, 0.150112], [1.387154, 4.225823, 23.411911], [1.382876, 4.235158, 31.480035], [1.382658, 4.236342, 39.474594], [4.144867, 4.23403, 23.550385], [4.139121, 4.234798, 31.4801], [4.138713, 4.23635, 39.487045], [4.342575, 3.917322, 0.149612], [5.574623, 0.085386, 25.4822], [5.521415, 0.09645, 33.478695], [5.541692, 0.098737, 41.478627], [2.722934, 2.867191, 25.488066], [2.760899, 2.85695, 33.482653], [2.740244, 2.859327, 41.482456], [1.383211, 1.473278, 27.4964], [1.378438, 1.474658, 35.481313], [1.37775, 1.477266, 43.506998], [4.14797, 1.473861, 27.465051], [4.143192, 1.474298, 35.481248], [4.146593, 1.483066, 43.438183], [1.382433, 4.238303, 27.504247], [1.378757, 4.239472, 35.481319], [1.374109, 4.24159, 43.50745], [4.147807, 4.238609, 27.471783], [4.143511, 4.239112, 35.481254], [4.136125, 4.249538, 43.438312], [5.396409, 0.176455, 21.498557], [5.515684, 0.097811, 29.483846], [5.521535, 0.09632, 37.483872], [5.404536, 0.090104, 45.48431], [2.770589, 2.854746, 29.480419], [2.76105, 2.85682, 37.479914], [2.854406, 2.850499, 45.479898], [5.513346, 0.096767, 23.484873], [5.521339, 0.096385, 31.480065], [5.523311, 0.097797, 39.481511], [2.772848, 2.851212, 23.48807], [2.760839, 2.856885, 31.480065], [2.759982, 2.858291, 39.48042], [2.742057, 2.746536, -0.00278], [5.527151, 0.095327, 27.482947], [5.521475, 0.096385, 35.481283], [5.517025, 0.101411, 43.480284], [2.761224, 2.856961, 27.483336], [2.760975, 2.856885, 35.481283], [2.76754, 2.862268, 43.479277], [2.764169, 0.093614, 25.493726], [2.760919, 0.096424, 33.480698], [2.760036, 0.099868, 41.477039], [5.526552, 2.855539, 25.483765], [5.521394, 2.856924, 33.480651], [5.521782, 2.859904, 41.477177], [2.764862, 0.05435, 21.553624], [2.763534, 0.096172, 29.482024], [2.76103, 0.096346, 37.481869], [2.754597, 0.122611, 45.440443], [5.522813, 2.856427, 29.481652], [5.521555, 2.856846, 37.481916], [5.520098, 2.881915, 45.441842]]}}, "run_times": ["r²SCAN relaxation of a strained layer in the DFT code, 4 runs (20 atoms): 26 to 148 s each on 16 vCPUs (AMD EPYC, Intel Xeon).", "r²SCAN bands and permittivity of a strained layer in the DFT code (20 atoms): 71 s on 16 vCPUs (AMD EPYC).", "r²SCAN, HSE06, dielectric-dependent hybrid and spin–orbit levels of a strained layer in the DFT code, 2 runs (20 atoms): 135 to 152 s each on 16 vCPUs (AMD EPYC, Intel Xeon).", "r²SCAN bands and permittivity of a strained layer in the DFT code (20 atoms): 221 s on 16 vCPUs (AMD EPYC).", "r²SCAN relaxation of the superlattice (120 atoms): 242 s on 16 vCPUs (Intel Xeon)."]}